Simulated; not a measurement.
{"formula": "IrS2", "space_group": "Pnma", "property": "the gap's shift by zero-point motion and by warming, and its slope", "method": {"name": "the gap with temperature, starting from the crystal as relaxed in r²SCAN", "program": "VASP 6.6.1; our DFT code; the learned potential PET-OMAD; the learned potential PET-MAD", "settings": {"functional": "r2SCAN"}, "run_in": "r²SCAN", "by_quantity": ["band gap: r²SCAN's gap plus its shift to 300 K, by r²SCAN's harmonic phonons, and in part a learned potential's expansion of a structure that it relaxed and DFT didn't", "slope of the gap with temperature, zero-point shift of the gap: r²SCAN's harmonic phonons, and in part a learned potential's expansion of a structure that it relaxed and DFT didn't"], "in_general": "Second-order perturbation theory (Allen, Heine and Cardona, non-adiabatic) shifts the ground state's band edges by PBEsol's or r²SCAN's harmonic phonons, corrected for long polar waves. Thermal expansion comes from a learned potential, which relaxes the crystal itself, and its effect from the ground state's method. Anharmonicity, spin–orbit coupling and excitons are omitted. PBE's zero-point shifts mostly lie within 25% of measured ones (Miglio and others, 2020), and slopes are usually too gentle. A run that names no functional takes r²SCAN where the tool allows that for the crystal, and otherwise PBEsol. In our tests on 15 crystals, r²SCAN's zero-point shifts were 40% over measured ones at the median. PBEsol's shifts are ABINIT's or Quantum ESPRESSO 7.5's, with our own pseudopotentials. r²SCAN's are VASP's, from displaced supercells. Our scripts join the sums and work out α, the expansion, supercells' force constants and, outside ABINIT, the longest waves."}, "values": {"zero-point_shift_of_the_gap_with_r²SCAN's_phonons_in_meV": -95, "shift_of_the_gap_at_300_K_from_the_static_crystal's_with_r²SCAN's_phonons_in_meV": -173, "change_of_the_gap_with_temperature_near_300_K_with_r²SCAN's_phonons_in_meV/K": -0.439, "change_of_the_gap_with_temperature_near_300_K_at_a_fixed_lattice_with_r²SCAN's_phonons_in_meV/K": -0.395, "zero-point_shift_of_the_gap_at_a_fixed_lattice_with_r²SCAN's_phonons_in_meV": -84, "shift_of_the_gap_at_300_K_at_a_fixed_lattice_with_r²SCAN's_phonons_in_meV": -155, "band_gap_at_300_K_with_r²SCAN's_phonons_in_eV": 0.45, "Fröhlich_coupling_α_of_the_more_strongly_coupled_carrier_with_r²SCAN's_phonons": 0.1}, "structure": {"cell": {"a": 19.947, "b": 3.58, "c": 5.655}, "sites": [["Ir", "4c", 0.0773, 0.25, 0.0733], ["Ir", "4c", 0.3039, 0.25, 0.0588], ["S", "4c", 0.1236, 0.25, 0.4531], ["S", "4c", 0.2633, 0.25, 0.6793], ["S", "4c", 0.3591, 0.25, 0.4366], ["S", "4c", 0.4914, 0.25, 0.7232]], "relaxed_in": "r²SCAN", "starting_structure": "a measured one from the Crystallography Open Database"}, "notes_on_the_results": {"notes": ["The gap with temperature, by the non-adiabatic theory of Allen, Heine and Cardona in VASP, with r²SCAN's electrons and harmonic phonons in the ground state's own cell. Between the ground state's band edges this calculation has a gap of 0.67 eV.", "At a fixed lattice, zero-point motion moves the valence edge (at a point near k = (0.08, 0.15, 0.19)) by +23 meV and the conduction edge (at a point near k = (0, 0, 0.1)) by −61, and so the gap by −84. At 300 K these are +44, −110 and −155 meV.", "For comparison, the long-range field of polar phonons alone would bind a hole by 5 meV (α = 0.12, with ⟨√m⟩² = 1.1 electron masses), and an electron by 5 meV (α = 0.12, with ⟨√m⟩² = 1.2 electron masses). That is Fröhlich's αħω, with ε∞ = 14.8, ε₀ = 16.2 and a mean polar phonon of 37 meV. The Born charges and ε∞ are by perturbation theory in our DFT code, with r²SCAN.", "The phonons' mean energy is 34 meV. The atoms' root mean square displacements along one axis at 0 and 300 K are, in pm: S 4.2 and 6.2; Ir 2.6 and 5.2.", "The thermal expansion is by the quasi-harmonic approximation to first order, in the learned potential PET-OMAD, on a structure that the potential relaxed and DFT didn't. Put on the ground state's own cell, it changes the volume by +0.46% at 0 K and +0.78% at 300 K, by which temperature it has changed a by +0.26%, b by +0.24% and c by +0.28%. In r²SCAN that moves the gap by −11 and −18 meV, with a slope of −0.044 meV/K near 300 K. A second learned potential, PET-MAD, gives its own expansion, likewise of a structure that it relaxed, by which the gap in r²SCAN moves by −16 and −31 meV, with a slope of −0.079 meV/K. Such potentials' expansions are typically 10 to 20% off measurement, and they often err on which axis expands more.", "In all, the gap lies −95 meV from the static crystal's at 0 K, and −173 meV at 300 K. Near 300 K it changes by −0.439 meV/K: −0.395 by vibrations and −0.044 by expansion. With r²SCAN's static gap of 0.63 eV, that leaves 0.45 eV at 300 K.", "The phonons were calculated in one supercell, of 144 atoms and with one wave vector for its electrons, and interpolated to a mesh of 4×24×14, with a correction for longer polar waves. Halving that mesh moves the shifts at 0 and 300 K by 2 and 1 meV, and the slope by 0.00 meV/K. The valence edge's shift was taken 0.06 Å⁻¹ from it, at the nearest point that the sums' meshes hold, which makes it less sure. Spin–orbit coupling is left out, which with Ir can change an edge and its shift."], "on_the_method": {"caveats": ["A second learned potential, PET-MAD, gives its own expansion, likewise of a structure that it relaxed, by which the gap in r²SCAN moves by −16 and −31 meV, with a slope of −0.079 meV/K. Such potentials' expansions are typically 10 to 20% off measurement, and they often err on which axis expands more."]}}, "run_times": {"this_calculation": ["Our DFT code, r²SCAN DFPT permittivity and Born charges with their ground state (24 atoms, 96 k-points, 640-point k-mesh for the field's response in a reduced basis): 12 min on 16 vCPUs (AMD EPYC).", "The learned potential PET-OMAD, relaxation, and quasi-harmonic phonons in supercells (24-atom unit cell): 5.2 min on 4 vCPUs (AMD EPYC).", "Our DFT code, r²SCAN single point, 7 runs (24 atoms, 96 k-points): 7 to 23 s each on 16 vCPUs, summing to 1.9 min.", "Our DFT code, r²SCAN single point with band energies, 10 runs (24 atoms, 56 k-points): from 9 s to 25 s (both of those: bands at 36 k-points) on 16 vCPUs, summing to 2.6 min.", "Our DFT code, r²SCAN single point with band energies, 2 runs (24 atoms, 56 k-points, bands at 1 k-point): 14 s each on 4 vCPUs (AMD EPYC).", "The learned potential PET-MAD, relaxation, and quasi-harmonic phonons in supercells (24-atom unit cell): 6.6 min on 4 vCPUs (AMD EPYC)."]}}